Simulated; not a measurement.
{"property": "XPS core-level shifts at a defect", "host": "rutile TiO₂", "formula": "TiO2", "space_group": "P4_2/mnm", "defect": "F on a site of O next to F on a site of O", "symbol": "F_O–F_O(+2)", "charge": 2, "series": ["Core-level shifts of F in rutile TiO₂", "Core-level shifts of the host's atoms around a guest on a site of O next to F on a site of O in rutile TiO₂"], "method": "Every value is calculated by DFT, and not measured, in the plane-wave PAW program VASP 6.6.1. The cell has 144 sites, on a lattice from r²SCAN in our DFT code, with one mean-value k-point, a cutoff of 410 eV and the PAW files F, O and Ti_sv. The start is the lowest state of this charge in an earlier search of many sites, shapes and spins, in r²SCAN and HSE06. Its relaxation is in the meta-GGA r²SCAN, as a closed shell. That state's bonds, charges and core levels are used to choose at most three atoms, within 5.5 Å of the defect. On that structure, r²SCAN, the screened hybrid HSE06 and the GGA PBEsol give each one's binding energy as the difference of two total energies (ΔSCF), without and with a whole core hole. Its electron leaves the cell, the valence electrons relax, and the atoms and the other core electrons are held. The hole has no spin, and there is no spin–orbit coupling. Such an energy holds a constant of the PAW file, so only its shift is given, from a reference in the same supercell. Our own code aligns each cell with the perfect one by its far atoms' core levels, and takes out the potential of a charged defect's images, as Kumagai and Oba's point charges (Phys. Rev. B 89, 195205) in the crystal's calculated static permittivity. Bader charges are from critic2, with the smooth valence density summed in the whole density's basins, so they can differ from all-electron ones. The warm-ups start from neutral atoms' density, which in a charged cell draws a harmless warning from VASP's mixer (BRMIX).", "definitions": "A positive shift is to a higher binding energy. It's that between two peaks of one sample, with one Fermi level, in the limit of few defects. A defect that moves the Fermi level also moves all the peaks together, which isn't counted. A charged defect's own potential is counted, with no screening by free carriers or by a nearby defect of the other sign. The initial-state part is from the Kohn–Sham core level in the ground state, and the screening part is the rest, which is negative where the electrons screen the hole better than at the reference. The final state is the one that an SCF with a closed shell reached, and there are no satellites, widths or intensities. Few atoms lie beside a dilute defect, so a shift doesn't show that its peak could be seen. A small v is a vacancy.", "lab_check": "This method missed its lab check, whose mark was a mean miss of 25%. On 36 shifts of a host's atom with one or two known bonds changed, r²SCAN's mean miss was 0.63 eV, or 56% of the measured shifts' mean size (59% in HSE06 and 52% in PBEsol). Of the 34 that were measured at 0.3 eV or more, it gave 33 the right sign and 1 almost no shift, but it gave the smaller shift of Si–H in silicon the wrong sign. All are lines of O, C, Si, Ge or As, so no metal's line was checked, and none was measured at a lone defect in a bulk crystal. They are of the same bond at a surface, at an interface or in a film, where its strain, screening and charge differ. Our shift was too large in 13 of the 14 where our defect was charged (mostly O–H), and too small in 15 of the 22 where it was neutral. On 6 shifts between two forms of a guest, mostly in heavily doped or implanted samples, r²SCAN's mean miss was 2.55 eV (89%), with every sign right. Most of that miss is from two shifts in SiO₂ between forms of opposite charge, which it made about 2.5 times too large.", "known_error": "In our tests in r²SCAN, a cell about twice as large moved 35 shifts at 16 charged defects by a mean 0.02 eV (1.5% of their mean size) and at most 0.08, and 12 shifts at 6 neutral ones by a mean 0.04 eV (6%) and at most 0.15, at a deep defect in silicon. A cutoff of 600 eV with harder PAW files for the light elements moved 20 shifts by a mean 0.01 eV (0.7%). Like atoms' core levels in the perfect cells differ by up to 0.04 eV, and mostly by under 0.01, so a shift of under 0.1 eV means little. Searching 61 defects again, with three times the random moves, found a lower state at 7 of their 183 stable charges (4%).", "lines": [{"line": "F 1s", "atom": "F1", "which": "the defect's own F", "neighbours_in_r²SCAN": "3 Ti at 2.11 Å and 3 O at 2.54 to 2.74 Å", "Bader_charge_in_r²SCAN_e": -0.78, "against": "the line of F_O(+1) in the same crystal", "shift_eV": {"r²SCAN": -0.03, "HSE06": -0.03, "PBEsol": -0.03}, "agreement_between_methods": "The three methods agree that it's within 0.1 eV of zero. They span 0.00 eV.", "parts_in_r²SCAN_eV": {"initial_state": -0.03, "screening": 0.0}, "alignment_and_images_included_in_r²SCAN_eV": 0.0, "reference_sites_in_r²SCAN": [{"neighbours": "3 Ti at 2.11 to 2.12 Å and 1 O at 2.54 Å", "Bader_charge_e": -0.78}]}, {"line": "Ti 2p", "atom": "Ti4", "which": "the Ti whose bonds the defect changes most, or one of several such, which is on or near a site of its own, 2.1 Å from the nearest part of the defect", "neighbours_in_r²SCAN": "5 O at 1.84 to 1.94 Å and 1 F at 2.11 Å", "Bader_charge_in_r²SCAN_e": 2.34, "against": "the line of Ti in the perfect crystal", "shift_eV": {"r²SCAN": -0.01, "HSE06": -0.03, "PBEsol": -0.02}, "agreement_between_methods": "The three methods agree that it's within 0.1 eV of zero. They span 0.02 eV.", "parts_in_r²SCAN_eV": {"initial_state": -0.08, "screening": 0.07}, "alignment_and_images_included_in_r²SCAN_eV": -0.03, "reference_sites_in_r²SCAN": [{"neighbours": "6 O at 1.95 to 1.98 Å", "Bader_charge_e": 2.34}]}, {"line": "O 1s", "atom": "O20", "which": "of the O at and around the defect, the one with the largest initial-state shift, which is on or near a site of its own, 3.9 Å from the nearest part of the defect", "neighbours_in_r²SCAN": "3 Ti at 1.82 to 2.02 Å", "Bader_charge_in_r²SCAN_e": -1.14, "against": "the line of O in the perfect crystal", "shift_eV": {"r²SCAN": 0.28, "HSE06": 0.3, "PBEsol": 0.26}, "agreement_between_methods": "The three methods agree on the sign. They span 0.04 eV, or 14% of their mean size.", "parts_in_r²SCAN_eV": {"initial_state": 0.2, "screening": 0.08}, "alignment_and_images_included_in_r²SCAN_eV": -0.03, "reference_sites_in_r²SCAN": [{"neighbours": "3 Ti at 1.95 to 1.98 Å", "Bader_charge_e": -1.17}]}], "structure_in_r²SCAN": {"shape": "One F lies on a 3-fold site of O, with 3 Ti at 2.11 Å and 3 O at 2.54 to 2.74 Å. One F lies on a 3-fold site of O, with 3 Ti at 2.11 Å and 3 O at 2.54 to 2.74 Å. Those two atoms are 3.31 Å apart.", "largest_force_eV_per_Å": 0.02, "triplet_above_the_closed_shell_at_this_structure_and_k_point_eV": 2.42, "nearest_and_most_shifted_atoms": {"columns": "atom, x, y and z (Å from the defect's middle), Bader charge (e), and initial-state shift (eV; F 1s, O 1s and Ti 2p) from its own site in the perfect crystal, or for one of the defect's own atoms from its reference", "rows": ["F1 -1.382 0.913 0.000 -0.78 -0.03", "F2 1.382 -0.912 0.000 -0.78 -0.03", "Ti3 -0.116 -2.401 0.000 +2.34 -0.08", "Ti4 0.116 2.402 0.000 +2.34 -0.08", "Ti5 -2.384 -0.087 1.569 +2.34 -0.03", "Ti6 2.383 0.088 -1.569 +2.34 -0.03", "Ti7 2.386 0.085 1.569 +2.34 -0.03", "Ti8 -2.385 -0.086 -1.570 +2.34 -0.03", "O9 -3.179 -0.889 0.000 -1.18 -0.06", "O10 3.179 0.889 0.000 -1.18 -0.06", "O11 -0.903 3.180 1.462 -1.16 -0.01", "O12 0.903 -3.179 -1.462 -1.16 -0.01", "O13 0.903 -3.179 1.462 -1.16 -0.01", "O14 -0.903 3.180 -1.462 -1.16 -0.01", "O15 0.899 1.385 1.459 -1.16 +0.00", "O16 -0.898 -1.385 -1.459 -1.16 +0.01", "O17 -3.207 -0.915 2.967 -1.14 +0.20", "O18 3.207 0.915 -2.967 -1.14 +0.20", "O19 3.208 0.914 2.968 -1.14 +0.20", "O20 -3.207 -0.915 -2.968 -1.14 +0.20", "O21 -1.414 -3.712 0.000 -1.16 +0.18", "O22 1.414 3.712 0.000 -1.16 +0.18"]}, "references": {"F_O(+1)": "One F lies on a 3-fold site of O, with 3 Ti at 2.11 to 2.12 Å and 1 O at 2.54 Å."}, "primitive_cell_Å": ["0.0000 0.0000 2.9532", "4.5962 0.0000 0.0000", "0.0000 4.5962 0.0000"], "supercell_matrix": [[3, 0, 2], [-3, 2, 0], [-3, 0, 2]], "nearest_image_Å": 12.8}, "run_times": ["r²SCAN relaxation in VASP, with core levels and a triplet's single point, 2 runs (144 atoms): 824 to 1,096 s each on 16 vCPUs (AMD EPYC).", "r²SCAN relaxation of the perfect cell in VASP, with core levels and Bader charges (144 atoms): 364 s on 16 vCPUs (AMD EPYC).", "r²SCAN single point in VASP, and its Bader charges in critic2, 3 runs (144 atoms): 256 to 291 s each on 16 vCPUs (AMD EPYC).", "r²SCAN single points without a core hole and with each, in VASP, from a semilocal warm-up, 4 runs (144 atoms): 408 to 1,417 s each on 16 vCPUs (AMD EPYC, Intel Xeon).", "HSE06 single point without a core hole, in VASP, from a semilocal warm-up, 3 runs (144 atoms): 1,307 to 2,296 s each on 16 vCPUs (AMD EPYC, Intel Xeon).", "HSE06 single point with a core hole, in VASP, from a semilocal warm-up, 6 runs (144 atoms): 2,231 to 3,262 s each on 16 vCPUs (AMD EPYC, Intel Xeon).", "PBEsol single points without a core hole and with each, in VASP, from a semilocal warm-up, 4 runs (144 atoms): 265 to 920 s each on 16 vCPUs (AMD EPYC, Intel Xeon).", "PBEsol single point without a core hole, in VASP, from a semilocal warm-up (144 atoms): 177 s on 16 vCPUs (AMD EPYC)."]}